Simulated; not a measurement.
{"formula": "ScNiB3", "space_group": "Cmcm", "property": "orbital make-up of the electronic states", "method": {"name": "r²SCAN, with Löwdin's projections of the states", "program": "our DFT code", "known_error": "In our tests on 61 crystals, our DFT code and VASP agreed within 0.05 eV on a centre and 1 point on a share nine times in ten, but another choice of orbitals often changes a share by 10 to 60% of itself, and typically moves a centre by 0.1 eV, or by 0.3 for an early metal's d and 0.7 for a metal's p."}, "notes": ["Our DFT code projects the states on free atoms' orbitals, made orthogonal by Löwdin's method, and our own script averages over energy, so counts and shares are approximate.", "A shell's centre is the mean energy of the middle 80% of its filled states, over all its element's atoms, and its marks are the means around their 10% and 90% points. Its count includes its share of the bonds, so a formally empty shell has one too.", "Energies are from the Fermi level, and states are counted down to −12 eV, or −17 for Sc 3d and B 2p. A shell may have gaps between its marks, so its centre is a mean and needn't be a level. Weight in a distant band can pull a mark far out, and the centre too.", "Densities of states are of both spins, and are converged to about 5%, except beside narrow peaks and in dips. Those at the Fermi level are averaged over about 0.1 eV, so beside a steep edge they take in its tail.", "The rest of the states lies in shells that aren't named, such as most elements' outer s, or in no orbital, as between the atoms. Most metals' empty p shells aren't projected on, so their neighbours' counts and shares take in part of that weight.", "The d shell of Sc is wide enough to take in part of the neighbours' states, so its weight in the filled states and at the Fermi level can be too high."], "structure": {"cell": {"a": 3.342, "b": 17.788, "c": 3.077}, "sites": [["Sc", "4c", 0, 0.0765, 0.25], ["Ni", "4c", 0, 0.7908, 0.25], ["B", "4c", 0, 0.3714, 0.25], ["B", "4c", 0, 0.4747, 0.25], ["B", "4c", 0, 0.678, 0.25]], "relaxed_in": "r²SCAN", "starting_structure": "a calculated one from the Alexandria database"}, "values": {"filled_shells": {"Sc 3d": {"electrons_per_atom": 1.9, "centre_eV": -3.21, "lower_mark_eV": -8.8, "upper_mark_eV": -0.7}, "Ni 3d": {"electrons_per_atom": 8.7, "centre_eV": -2.7, "lower_mark_eV": -4.6, "upper_mark_eV": -1.3}, "B 2p": {"electrons_per_atom": 2.6, "centre_eV": -4.4, "lower_mark_eV": -8.9, "upper_mark_eV": -1.5}}, "states_at_the_fermi_level_per_eV_per_atom": 0.19, "mean_states_per_eV_per_atom_in_ranges_from_the_fermi_level": {"−1.5 to 0 eV": 0.39, "−0.3 to 0 eV": 0.13, "0 to 0.3 eV": 0.35, "0 to 1.5 eV": 0.29}, "shares_at_the_fermi_level_percent": {"Ni 3d": 37, "B 2p": 32, "Sc 3d": 25, "the rest": 6}, "states_at_the_fermi_level_per_eV_per_atom_of_its_element": {"Sc 3d": 0.23, "Ni 3d": 0.35, "B 2p": 0.1}}, "ground_state": {"method": "r²SCAN", "program": "our DFT code", "energy_above_hull_meV_per_atom": 64, "magnetic_order": "none"}, "notes_on_the_results": {"notes": ["Within 1.5 eV of the Fermi level the density of states, per eV and atom and averaged over about 0.1 eV, is highest (0.98) at −1.40 eV. It stays above half of that from −1.63 to −1.12 eV, which reaches beyond those 1.5 eV. Within 1.5 eV of the Fermi level it is lowest (0.13) at −0.15 eV."]}, "run_times": {"this_property": ["Our DFT code, r²SCAN single point with density of states (10 atoms, 1,452 k-points, 8,400-point k-mesh for the density of states): 33 s on 16 vCPUs (AMD EPYC)."]}}